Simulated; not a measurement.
{"formula": "BaAg2SnSeS3", "space_group": "P1", "property": "spin–orbit splittings at the band edges", "method": {"name": "r²SCAN with spin–orbit coupling", "program": "dft", "known_error": "In our tests on 11 semiconductors with no atom heavier than tellurium, r²SCAN's split-off energies were typically 5% under the measured ones (in Carrier and Wei, arXiv:cond-mat/0403409), while its gaps are usually too narrow, and its spin splittings have had only one test against measurement (Sakano et al., arXiv:1205.3005)."}, "notes": ["The bands, and so the gap, were made self-consistent with spin–orbit coupling, with no atom moved.", "Coordinates of k are in the reciprocal axes of the conventional cell.", "The remaining notes are on the crystal's structure and ground state.", "r²SCAN+rVV10 puts Cu's and Ag's filled d levels too high, so such a compound's gap is typically 0.6 to 1.1 eV too narrow, and can close."], "caution": "Some of these results are doubtful; see the notes after them.", "values": {"r²SCAN_gap_without_the_coupling_eV": 0.68, "r²SCAN_gap_with_the_coupling_eV": 0.68, "valence_top_at": "zone-boundary point k = (0.5, 0.5, −0.5)", "conduction_bottom_at": "Γ", "valence_spin_splitting_meV": 0, "valence_spin_splitting_coefficient_α_eV_Å": "under 0.05", "conduction_spin_splitting_meV": 0, "conduction_spin_splitting_coefficient_α_eV_Å": 0.08}, "structure": {"cell": {"a": 6.4, "b": 6.44, "c": 6.487, "alpha": 115.2, "beta": 111.86, "gamma": 101.19}, "sites": [["Ag", "1a", 0, 0, 0], ["Ag", "1a", 0.3861, 0.356, 1.0005], ["Ba", "1a", 0.7019, 0.1931, 0.512], ["Sn", "1a", 0.1956, 0.6853, 0.4907], ["Se", "1a", 0.2312, 0.7214, 0.9069], ["S", "1a", 0.1741, 0.0612, 0.5101], ["S", "1a", 0.5612, 0.6531, 0.4849], ["S", "1a", 0.8306, 0.3162, 0.105]], "relaxed_in": "r²SCAN+rVV10", "starting_structure": "a calculated one from the Open Quantum Materials Database"}, "ground_state": {"method": "r²SCAN+rVV10", "program": "dft", "energy_above_hull_meV_per_atom": 4, "magnetic_order": "none"}, "notes_on_the_results": {"notes": ["r²SCAN's gap with the coupling, 0.68 eV, is well under HSE06's with spin–orbit coupling, 1.20, which can make the spin splittings many times too large.", "Without the coupling, neither edge is a threefold level that lies clear of the other bands, so no split-off energy is given.", "Spins at the valence edge: the band's two branches lie within 1 meV of each other. Near the zone-boundary point k = (0.5, 0.5, −0.5) they have no splitting that is linear in k, or one with a coefficient under 0.05 eV Å. The fit gives about 0.045, which is too small to be resolved here.", "Spins at the conduction edge: the band's two branches lie within 1 meV of each other. Near Γ they part by 2αk, with a linear coefficient α of 0.08 eV Å roughly along [1 −3 −2], 0.07 roughly along [3 2 2], and next to nothing at right angles to both. The spins circle round the point at right angles to k, in Rashba's pattern. Their component along any one axis makes up at most 61% of their squared length, with each direction of k weighted by its splitting squared. Rashba's pattern makes up 96% of the spins' squared length, with the same weights."]}, "run_times": {"this_property": ["r²SCAN single point (8 atoms, 4×4×4 k-mesh): 13 s on 4 vCPUs (AMD EPYC).", "r²SCAN single point (8 atoms, 6×6×6 k-mesh): 13 s on 16 vCPUs (AMD EPYC).", "r²SCAN single point with band energies (8 atoms, 5×5×5 k-mesh, bands at 373 k-points): 24 s on 16 vCPUs (AMD EPYC).", "r²SCAN single point with band energies, 2 runs (8 atoms, 5×5×5 k-mesh): 21 s (bands at 15 k-points) and 25 s (bands at 30 k-points) on 4 vCPUs (AMD EPYC).", "r²SCAN+SOC single point with band energies (8 atoms, 96 k-points, with a search for the band edges over many further k-points): 48 s on 16 vCPUs (AMD EPYC).", "Together these used 27 vCPU-minutes."]}}